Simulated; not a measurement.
{"formula": "MgPd3In3", "space_group": "R-3m", "property": "Bader charges", "method": {"name": "r²SCAN, with Bader's analysis of the density", "program": "our DFT code", "known_error": "In our tests on over 100 crystals, our DFT code's and VASP's mean charges of an element differed by 0.01 e in the median, and by about 0.3 e at most, in perchlorates, where our DFT code's match a calculation with all the electrons."}, "notes": ["A Bader charge is not an oxidation state: in a salt it's usually smaller, and in an alloy it also counts how the atoms share the space.", "Our own script averages the atoms' charges, and gives any maximum of the density on a bond between two like atoms of a non-metal or metalloid to those atoms.", "Electrons between the atoms, as in an electride, count as an atom's unless the density has a maximum there."], "values": {"mean_charges_e": {"Mg": 1.58, "Pd": -0.94, "In": 0.41}, "mean_basin_volumes_Å3": {"Mg": 6.4, "Pd": 22.1, "In": 20.1}}, "structure": {"cell": {"a": 9.116, "c": 5.548}, "sites": [["Mg", "3a", 0, 0, 0], ["Pd", "9d", 0.5, 0, 0.5], ["In", "9e", 0.5, 0, 0]], "relaxed_in": "r²SCAN", "starting_structure": "a calculated one from the Alexandria database"}, "ground_state": {"method": "r²SCAN", "program": "our DFT code", "energy_above_hull_meV_per_atom": 69, "magnetic_order": "none"}, "run_times": {"this_property": ["Our DFT code, r²SCAN single point with Bader charges (7 atoms, 9×9×9 k-mesh): 18 s on 4 vCPUs (AMD EPYC)."]}}